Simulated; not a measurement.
{"formula": "Rb4Ge(P2S6)2", "space_group": "C2/c", "property": "relaxed structure and ground state", "method": {"name": "PBEsol", "program": "VASP 6.6.1", "in_general": "The crystal is relaxed with density functional theory in VASP, a plane-wave PAW code, using PBEsol, a GGA functional, with spin. DFT starts from a learned potential's guess (PET-MAD or PET-OMat) where that lies near the starting structure, and from the starting structure too where the guess goes far. A few collinear magnetic orders are tried wherever a moment survives, and the relaxation keeps the starting symmetry unless such an order lowers it. All this is at 0 K, for perfectly ordered crystals, without zero-point energy, spin–orbit coupling, a Hubbard U or long-range dispersion forces. VASP gives the energies, forces and stresses, and our own optimiser moves the atoms and the cell, with the stress corrected for the finite cutoff."}, "structure": {"cell": {"a": 12.248, "b": 8.098, "c": 23.59, "beta": 100.43}, "sites": [["Rb", "8f", 0.0922, 0.0742, 0.1845], ["Rb", "8f", 0.1894, 0.4811, 0.547], ["Ge", "4e", 0, 0.5284, 0.25], ["P", "8f", 0.0923, 0.2999, 0.8722], ["P", "8f", 0.1461, 0.4338, 0.3839], ["S", "8f", 0.0404, 0.3046, 0.4203], ["S", "8f", 0.068, 0.3399, 0.6811], ["S", "8f", 0.0697, 0.2167, 0.9476], ["S", "8f", 0.1408, 0.3689, 0.2937], ["S", "8f", 0.1872, 0.1744, 0.827], ["S", "8f", 0.1956, 0.0724, 0.5785]], "relaxed_in": "PBEsol", "starting_structure": "a measured one from the Crystallography Open Database", "before_relaxation": {"space_group": "C2/c", "cell": {"a": 12.322, "b": 8.046, "c": 23.574, "beta": 100.62}, "sites": [["Rb", "8f", 0.0935, 0.0725, 0.1861], ["Rb", "8f", 0.1882, 0.4802, 0.5482], ["Ge", "4e", 0, 0.5259, 0.25], ["P", "8f", 0.0905, 0.2996, 0.8719], ["P", "8f", 0.146, 0.4361, 0.3837], ["S", "8f", 0.0431, 0.303, 0.4194], ["S", "8f", 0.0674, 0.343, 0.6817], ["S", "8f", 0.0683, 0.2154, 0.9465], ["S", "8f", 0.1393, 0.3682, 0.2941], ["S", "8f", 0.1826, 0.1726, 0.8266], ["S", "8f", 0.1983, 0.0642, 0.5784]]}}, "values": {"volume_Å3_per_atom": 27.4, "density_g_per_cm3": 2.66, "formation_energy_eV_per_atom": -0.687, "band_gap_eV": 2.09, "least_direct_gap_eV": 2.13, "magnetic_order": "none"}, "measured": ["Measured at an unlisted temperature: a = 12.322 Å, b = 8.046 Å, c = 23.574 Å and β = 100.62° (Morris et al., Journal of the American Chemical Society, 2012; COD 4119039). The relaxed volume is 0.2% larger. In the measured cell, the relaxed fractional coordinates put every atom within 0.08 Å of its measured place."], "notes_on_the_results": {"notes": ["Relaxed Rb₄Ge(P₂S₆)₂: space group C2/c, 42 atoms in the primitive cell, 27.40 Å³ per atom, 2.66 g/cm³", "Neighbours: Rb1 has 9 S at 3.23 to 3.94 Å [1 more S at 4.12 Å]. Rb2 has 10 S at 3.39 to 4.00 Å. Ge has 4 S (2 at 2.23 and 2 at 2.25 Å) [GeS₄ tetrahedron, angles 105 to 123°]. P1 and P2 have 3 S at 1.97 to 2.18 Å and 1 P at 2.26 Å. S1 has 1 P at 1.98 Å and 4 Rb (1 at 3.28, 2 at 3.51 and 1 at 4.00 Å). S2 has 1 P at 2.16 Å, 1 Ge at 2.23 Å (P–S–Ge 94°) and 2 Rb at 3.37 and 3.90 Å. S3 and S6 have 1 P at 1.97 to 1.98 Å and 3 Rb at 3.23 to 3.85 Å. S4 has 1 P at 2.18 Å, 1 Ge at 2.25 Å (P–S–Ge 101°) and 3 Rb (1 at 3.48, 1 at 3.62 and 1 at 3.82 Å). S5 has 1 P at 1.99 Å and 4 Rb (2 at 3.43 to 3.46 and 2 at 3.91 to 3.94 Å). The shortest Rb–P distance is 3.81 Å.", "Formation energy: −0.687 eV per atom, from bcc Rb (space group Im-3m), Ge (space group Fd-3m), black P (space group Cmce; measured enthalpies usually start from red P or else from white P, which lies higher) and orthorhombic S₈ (space group Fddd).", "Magnetism: no moments survive from a start with parallel spins.", "Band gap (PBEsol): 2.09 eV, indirect, from a point near k = (0.47, 0, −0.53) to a point near k = (0, 0.2, 0). The least direct gap is 2.13 eV, at Γ. Here k is in the reciprocal axes of the conventional cell."]}, "run_times": {"this_calculation": ["The learned potential PET-MAD, first guess at the structure, which DFT may not use (42 atoms): 11 s on 4 vCPUs (Intel Xeon).", "VASP, PBEsol single point, 2 runs (42 atoms): 3.4 min (9 k-points, spin-polarised, light settings) and 5.2 min (24 k-points) on 32 vCPUs (AMD EPYC).", "The learned potential PET-OMat, finite-difference Hessian to precondition DFT's relaxation (42 atoms): 11 s on 4 vCPUs (Intel Xeon).", "VASP, PBEsol relaxation (42 atoms, 9 k-points, 4 steps): 7.3 min on 32 vCPUs (AMD EPYC).", "VASP, PBEsol single point with band energies (42 atoms, 9 k-points, bands at 71 k-points): 20 min on 32 vCPUs (AMD EPYC).", "Together these used 19 vCPU-hours."]}}